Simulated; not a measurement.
{"formula": "LuV2O6", "space_group": "P-1", "property": "effective masses", "method": {"name": "r²SCAN+U without spin–orbit coupling or phonons, as the bare bands' conductivity masses, averaged over each edge's carriers at 300 K", "program": "The DFT code and BoltzTraP2 26.3.1"}, "notes": ["A carrier's mass is the harmonic mean over directions.", "The distance to the next band is the least at one k-point, among the states within 0.1 eV of the edge.", "r²SCAN puts lutetium's filled 4f level too high, so it may form the valence top here or mix into it, where a real crystal's doesn't.", "The moments are held in their order, which a real crystal may have lost at 300 K. Another order, even of nearly the same energy, can halve or double a heavy mass.", "Values are capped at 50 mₑ. A heavier mass is only rough, and the interpolation's noise can make it far too light.", "These masses can depend strongly on the U, and with the same U two codes differed by a quarter in one of our tests. Real carriers in such a crystal may hop as small polarons, which are left out.", "The remaining notes are on the crystal's structure and ground state.", "r²SCAN+U can choose the wrong magnetic order, or give one to a crystal that really has none.", "A U can give moments to a compound with one d electron that really has none, as it does the metal SrVO₃, and VO₂, whose ions really pair.", "With a U, an order of the d orbitals can distort a crystal far more than it really does."], "caution": "Some of these results are doubtful; see the notes after them.", "values": {"electron_mass_mₑ": 16, "electron_masses_by_direction_mₑ": {"at 26° from the normal to the ab plane": 9.7, "at 19° from a": 18, "at 9° from the normal to the ac plane": 42}, "electron_density_of_states_mass_mₑ": 17, "effective_density_of_conduction_states_at_300_K_per_cm3": 1.8e+21, "distance_to_the_next_conduction_band_of_its_spin_eV": 0.0, "hole_mass_mₑ": 17, "hole_masses_by_direction_mₑ": {"at 2° from c": 7.9, "at 36° from b": 26, "at 33° from the normal to the bc plane": "over 50"}, "hole_density_of_states_mass_mₑ": 18, "effective_density_of_valence_states_at_300_K_per_cm3": 1.9e+21, "distance_to_the_next_valence_band_of_its_spin_eV": 0.0}, "structure": {"cell": {"a": 5.083, "b": 6.584, "c": 7.247, "alpha": 74.67, "beta": 69.52, "gamma": 69.78}, "sites": [["Lu", "2i", 0.0266, 0.0337, 0.2197], ["V", "2i", 0.2476, 0.3572, 0.3547], ["V", "2i", 0.2823, 0.3794, 0.8333], ["O", "2i", 0.1415, 0.3836, 0.1238], ["O", "2i", 0.1774, 0.4487, 0.5865], ["O", "2i", 0.188, 0.1199, 0.8971], ["O", "2i", 0.1988, 0.1053, 0.4491], ["O", "2i", 0.3478, 0.7061, 0.2243], ["O", "2i", 0.381, 0.6923, 0.7439]], "relaxed_in": "r²SCAN+U (U = 1 eV on V)", "starting_structure": "a calculated one from the Alexandria database"}, "ground_state": {"method": "r²SCAN+U", "program": "dft", "energy_above_hull_meV_per_atom": 63, "magnetic_order": "antiferromagnetic", "kind_of_order_is_decided_in_this_method": false}, "notes_on_the_results": {"notes": ["Holes: 7.88 mₑ at 2° from c, 26.2 at 36° from b and 96 at 33° from the normal to the bc plane, with a harmonic mean of 17.1. Their density-of-states mass, with all bands and valleys, is 17.6 mₑ. At the edge's own wavevector, the next band of its spin lies 0.16 eV lower. Among the states within 0.1 eV of the edge, that vertical distance falls to zero.", "The gap of these bands, 1.25 eV, is well under HSE06's, 2.61, but HSE06 can overstate the gaps of such compounds, so either may be the nearer.", "The magnetic cell is twice as large as the crystal's primitive cell. That folds the bands, so the next band can be the same one, brought from another wavevector.", "The interpolation failed our checks on a uniform k-mesh of 120 points, so these masses are from one of 336, with any finer points near the band edges.", "The remaining notes are on the crystal's structure and ground state.", "The crystal's relaxation began in space group C2/m with 9 atoms in the primitive cell, and didn't keep that symmetry.", "Against the structure on which the magnetic orders were first compared, the lowest one's relaxation strains the crystal by up to 1.5% and shifts atoms by up to 0.30 Å."], "on_the_method": {"known_error": "We have no test on magnets or on bands as narrow as its electrons' and holes', whose masses depend strongly on the functional and the U, and whose real carriers often hop as small polarons."}}, "run_times": {"this_property": ["r²SCAN+U single point with band energies, 21 runs (36 atoms, 96 k-points, spin-polarised): from 32 s (bands at 1 k-point) to 2.7 min (bands at 261 k-points) on 16 vCPUs (AMD EPYC), summing to 35 min.", "BoltzTraP2, band interpolation and Boltzmann transport (36 atoms, 22 bands, 359 irreducible k-points): 9 s on 4 vCPUs (AMD EPYC).", "BoltzTraP2, band interpolation and Boltzmann transport (36 atoms, 22 bands, 1,715 irreducible k-points): 32 s on 32 vCPUs (AMD EPYC).", "Together these used 9.7 vCPU-hours."]}}